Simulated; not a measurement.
{"formula": "ZnSnP14", "space_group": "Pnma", "property": "point defect", "of": {"defect": "S on P's site", "site": ["P", "8d", 0.1434, 0.0523, 0.1242]}, "method": {"name": "HSE06 supercell at one k-point, with the atoms held where r²SCAN left them after a search in PBEsol, and corrected for its size", "program": "VASP 6.6.1, with our DFT code for the band gap and the permittivities, and pydefect 0.10.1 for the correction", "known_error": "Twenty donors' levels were 0.13 eV from measured ones on average, but the eight deeper than 0.1 eV were 0.3 off and the worst 1.2."}, "notes": ["VASP then ran HSE06 on three of the defect's structures and on the perfect cell, with the atoms held. Those are the states that were stable in r²SCAN or might become so, and the hybrid hasn't tested any other charge. The valence-band top is the perfect cell's highest level, moved by r²SCAN's step from its k-point to the true top, and the gap of 1.9 eV is HSE06's by our DFT code. These values leave out spin–orbit coupling, which hardly changes the ground state's gap.", "Only the nearest neighbours are listed, so longer bonds may be left out.", "The remaining notes are on the crystal's structure and ground state.", "The gap in r²SCAN is typically 20 to 30% too narrow, by our tests."], "caution": "Some of these results are doubtful; see the notes after them.", "structure": {"cell": {"a": 12.928, "b": 9.809, "c": 10.717}, "sites": [["Zn", "4c", 0.1728, 0.25, -0.0061], ["Sn", "4c", 0.3252, 0.25, 0.5936], ["P", "4c", 0.0262, 0.25, 0.8453], ["P", "4c", 0.0951, 0.25, 0.3946], ["P", "4c", 0.3168, 0.25, 0.8468], ["P", "4c", 0.4516, 0.25, 0.2228], ["P", "8d", 0.0239, 0.5776, 0.8521], ["P", "8d", 0.0573, 0.0825, 0.7135], ["P", "8d", 0.0874, 0.5773, 0.4101], ["P", "8d", 0.1434, 0.0523, 0.1242], ["P", "8d", 0.1869, 0.0785, 0.3204]], "relaxed_in": "r²SCAN", "starting_structure": "a calculated one from the Materials Project"}, "values": {"host_band_gap_eV": 1.89, "stable_charges": [1, 0, -1], "transition_levels": [{"charges": "+1/0", "above_valence_band_eV": 1.5, "below_conduction_band_eV": 0.39}, {"charges": "0/-1", "above_valence_band_eV": 1.51, "below_conduction_band_eV": 0.38}]}, "ground_state": {"method": "r²SCAN", "program": "our DFT code", "energy_above_hull_meV_per_atom": 0, "magnetic_order": "none"}, "notes_on_the_results": {"notes": ["Charges from +1 to −1 were calculated, in a supercell of 64 atoms whose images lie 9.8 Å apart. There, at one mean-value k-point, away from Γ, VASP relaxed 13 defect structures with PBEsol, and then, with r²SCAN, the best at each charge that the defect held. A relaxation stops, often at its first step in the second functional, once it is predicted to gain under 4 meV more in the first or 8 meV in the second, and that gain is counted. One that runs out of steps may have up to 50 meV left. The size correction (after Kumagai and Oba) uses a static permittivity of 9 to 29 by axis. Of three sites it is on the one that is lowest at a charge of +1, by 0.31 and 0.71 eV in PBEsol. Its other charges were started only there, and on another site its levels may differ. Of the nine sites that P has, only three were calculated.", "As the Fermi level rises through the gap, the defect's charge goes from +1 to 0, then −1. (+1/0) lies 1.50 eV above the valence-band top and 0.39 eV below the conduction-band bottom. (0/−1) lies 1.51 eV above the valence-band top and 0.38 eV below the conduction-band bottom.", "Counting from the valence-band top, the study from r²SCAN's energies, in the same gap, has (+1/0) at 1.35 eV; (0/−1) at 1.48 eV.", "At a charge of +1, it has 2 P at 2.15 Å and 1 Zn at 2.55 Å, where P had 2 P at 2.19 Å and 1 Zn at 2.42 Å. At a charge of 0, with one unpaired electron and 73% of the atoms' spin on one P and one S, it has 1 P at 2.10 Å and 1 Zn at 2.36 Å, where P had 2 P at 2.19 Å and 1 Zn at 2.42 Å (of which 1 P is now 2.78 Å away). At a charge of −1, it has 1 P at 2.10 Å and 1 Zn at 2.31 Å, where P had 2 P at 2.19 Å and 1 Zn at 2.42 Å (of which 1 P is now 3.15 Å away), and lies 0.3 Å off the site, and one P atom has moved 0.7 Å away from the defect's site.", "The charge 0 is stable by only 0.01 eV, which is within this method's error, so it may not be stable at all."]}, "run_times": {"this_property": ["Our DFT code, r²SCAN single point (64 atoms, 8 k-points): 13 s on 16 vCPUs (AMD EPYC).", "Our DFT code, HSE06 single point with band energies (64 atoms, 4 k-points, bands at 1 k-point): 4.7 min on 32 vCPUs (AMD EPYC).", "Our DFT code, r²SCAN single point with band energies (64 atoms, 3×3×3 k-mesh, bands at 4 k-points): 23 s on 16 vCPUs (AMD EPYC).", "Our DFT code, r²SCAN DFPT Γ-point phonons, permittivity and Born charges with their ground state (64 atoms, 24 k-points, further k-points of its own for the field's response): 15 min on 16 vCPUs (AMD EPYC).", "Our DFT code, r²SCAN DFPT Γ-point phonons with their ground state (64 atoms, 72 k-points): 50 min on 16 vCPUs (AMD EPYC).", "pydefect, finite-size charge corrections, 14 runs: 2 to 3 s each on 4 vCPUs (AMD EPYC), summing to 40 s.", "Its runs, timed or not, include those on the perfect crystal, and the semilocal search for the defect's structures."]}}